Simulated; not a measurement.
{"formula": "SrAuGe", "space_group": "P-6m2", "property": "electric field gradients and quadrupole couplings", "method": {"name": "r²SCAN", "program": "dft", "known_error": "These runs use's own PAW data, which differ from the ground state's."}, "notes": ["The gradients are for atoms at rest. Vzz is the tensor's principal value of largest size. A coupling is the size of eQVzz/h, for the isotope's tabulated quadrupole moment Q (Stone, IAEA, INDC(NDS)-0833, 2021).", "Spin–orbit coupling is left out, which can move the gradients at and beside Au. In our tests it moved some heavy elements' by next to nothing, and Bi's in Bi₂Se₃ by over half."], "caution": "Some of these results are doubtful; see the notes after them.", "structure": {"cell": {"a": 4.433, "c": 4.458}, "sites": [["Sr", "1a", 0, 0, 0], ["Au", "1d", "1/3", "2/3", 0.5], ["Ge", "1f", "2/3", "1/3", 0.5]], "relaxed_in": "r²SCAN", "starting_structure": "a calculated one, made by putting other elements into a structure from the Materials Project or the Crystallography Open Database and relaxing it with the learned potential PET-OMat"}, "values": {"sites": {"Sr": {"Vzz_1e21_V_per_m2": -2.24, "asymmetry": 0.0, "isotope": "87Sr", "quadrupole_coupling_size_MHz": 16.5, "highest_NQR_line_MHz": 2.76}, "Au": {"Vzz_1e21_V_per_m2": 37.5, "asymmetry": 0.0, "Vzz_axis": "along c", "isotope": "197Au", "quadrupole_coupling_size_MHz": 496, "highest_NQR_line_MHz": 248}, "Ge": {"Vzz_1e21_V_per_m2": null}}}, "ground_state": {"method": "r²SCAN", "program": "dft", "energy_above_hull_meV_per_atom": 5, "magnetic_order": "none"}, "notes_on_the_results": {"notes": ["In 10²¹ V/m², Vzz comes out as +0.4 (asymmetry 0.00) at Ge. That isn't given as a value, since it changes much with the k-points.", "By Löwdin's projections in the DFT code, Au's d orbitals hold 9.59 electrons, and dxy + dx²−y² − (dxz + dyz)/2 − dz² is −0.07, with z along the axis of Vzz. These counts move charge from anions to cations, so they compare only between sites with like neighbours, and to about 0.03 electron. A positive imbalance makes Vzz more positive, but uneven p orbitals, which aren't counted, often outweigh it.", "The gradient at Au is less sure than the known error says. Those of linear gold(I) were 11 to 38% too small, and those of square-planar gold(III) up to 1.9 mm/s off, most of all where the measured one is near zero.", "At Sr, a coarser mesh of k-points may change the gradient by up to a quarter, or by 0.04 × 10²¹ V/m² where it is small.", "The remaining notes are on the crystal's structure and ground state.", "The crystal lies 5 meV per atom above another structure of this formula, one from our own calculations in space group Imm2."]}, "run_times": {"this_property": ["r²SCAN single point with electric field gradients (3 atoms, 25×25×25 k-mesh): 74 s on 4 vCPUs (Intel Xeon).", "r²SCAN single point with electric field gradients on a coarser k-mesh as a check (3 atoms, 6,498 k-points): 44 s on 4 vCPUs (Intel Xeon).", "r²SCAN single point (3 atoms, 15×15×15 k-mesh): 17 s on 4 vCPUs (AMD EPYC).", "Together these used 9.0 vCPU-minutes."]}}